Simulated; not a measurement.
{"formula": "Ba3Nb2O2(PO4)4", "space_group": "P-1", "property": "point defect", "of": {"defect": "N on O's site", "site": ["O", "2i", 0.0462, 0.1871, 0.2169]}, "method": {"name": "r²SCAN supercell at one k-point, searched from several starting structures in PBEsol, relaxed in VASP, given its energies by single points in our DFT code, corrected for its size, and set against HSE06's band edges", "program": "VASP 6.6.1 for the supercells' structures, with our DFT code for their energies, our DFT code for the band edges and the permittivity, and pydefect 0.10.1 for the correction", "known_error": "Twenty-four acceptors' levels were 0.26 eV from measured ones on average, and mostly too deep; formation energies were 0.5 eV off for Schottky and Frenkel pairs, nearly all in halides, and a like calculation of neutral oxygen vacancies was 0.8 eV off. All those tests but the oxygen vacancies' had VASP's energies for the supercells, and not our DFT code's. The cells weren't relaxed again in our DFT code, which would usually change the energies only slightly. A capture's relaxation and emission peak are more sensitive to that."}, "notes": ["The remaining notes are on the crystal's structure and ground state.", "In a wide-gap oxide of Ti, V, Nb, Ta, Mo or W, the gap in r²SCAN is typically 0 to 15% below the measured edge of absorption, by our tests."], "values": {"host_band_gap_eV": 4.89, "stable_charges": [2, 1, 0, -1], "transition_levels": [{"charges": "+2/+1", "above_valence_band_eV": 1.55, "below_conduction_band_eV": 3.34}, {"charges": "+1/0", "above_valence_band_eV": 1.78, "below_conduction_band_eV": 3.11}, {"charges": "0/-1", "above_valence_band_eV": 2.03, "below_conduction_band_eV": 2.87}], "formation_energy_with_fermi_level_at_valence_band_top_eV": {"+2": null, "+1": null, "0": 2.68, "-1": 4.7}, "formation_energy_with_fermi_level_in_mid_gap_eV": 2.26, "growth_for_these_energies": {"favours_the_defect": "most", "chemical_potentials_from_elements_at_0_K_eV": {"N": -1.03, "O": -3.35}, "in_equilibrium_with": ["N₂ gas at 1000 K and 1 bar", "solid Ba₂P₂O₇ from the Materials Project", "solid NbP from the Materials Project", "solid BaNb₂O₆ from the Materials Project"]}, "unpaired_electrons": {"+2": null, "+1": null, "0": 1, "-1": 0}, "capture_of_a_carrier": {"charge_before": 0, "captures": "electron", "zero_phonon_line_eV": 2.87, "relaxation_energy_eV": 1.41, "mean_phonon_energy_meV": 74, "huang_rhys_factor": null, "classical_barrier_to_nonradiative_capture_eV": null, "emission_peak_if_radiative_eV": 1.46, "emission_width_at_300_K_eV": 0.81}}, "structure": {"cell": {"a": 4.943, "b": 8.986, "c": 9.564, "alpha": 87.42, "beta": 79.97, "gamma": 78.92}, "sites": [["Ba", "1a", 0, 0, 0], ["Ba", "2i", 0.5056, 0.7706, 0.4067], ["Nb", "2i", 0.2339, 0.6162, 0.7714], ["P", "2i", 0.2034, 0.6306, 0.1396], ["P", "2i", 0.3188, 0.1232, 0.2793], ["O", "2i", 0.034, 0.7525, 0.2406], ["O", "2i", 0.0462, 0.1871, 0.2169], ["O", "2i", 0.0652, 0.4902, 0.1396], ["O", "2i", 0.249, 0.0676, 0.4304], ["O", "2i", 0.232, 0.5691, 0.5956], ["O", "2i", 0.2558, 0.6919, 0.9878], ["O", "2i", 0.4677, 0.2608, 0.2865], ["O", "2i", 0.4881, 0.5718, 0.1913], ["O", "2i", 0.4935, 0.0011, 0.1797]], "relaxed_in": "r²SCAN", "starting_structure": "a measured one from the Crystallography Open Database"}, "ground_state": {"method": "r²SCAN", "program": "our DFT code", "energy_above_hull_meV_per_atom": 0, "magnetic_order": "none"}, "notes_on_the_results": {"notes": ["Charges from +3 to −1 were calculated, in a supercell of 81 atoms whose images lie 11.1 Å apart. There, at one mean-value k-point, away from Γ, VASP relaxed 19 defect structures with PBEsol, and then, with r²SCAN, the best at each charge that the defect held. A relaxation stops, often at its first step in the second functional, once it is predicted to gain under 4 meV more in the first or 8 meV in the second, and that gain is counted. One that runs out of steps may have up to 50 meV left. The size correction (after Kumagai and Oba) uses a static permittivity of 8.2 to 12.4 by axis. Of three sites it is on the one that is lowest at a charge of −1, by 0.10 and 0.51 eV in PBEsol. Its other charges were started only there, and on another site its levels may differ. Of the nine sites that O has, only three were calculated.", "Aligned by the mean electrostatic potential, HSE06's valence-band top lies 0.80 eV below r²SCAN's, and its conduction-band bottom 0.44 eV above r²SCAN's, whose gap is 3.66 eV with the supercell's settings. Unless it is said below, a deep level stays put while those edges move, so its depth changes by that edge's shift.", "The formation energies and levels are from single points in our DFT code with r²SCAN, at the same k-point, on the structures that VASP relaxed: the perfect cell's and the defect's at charges of +3, +2, +1, 0 and −1. The elements' energies are our DFT code's too, as the chemical potentials are. The structures, the spins, the orbitals that decide which states count and the relaxation that follows a capture are VASP's. So are r²SCAN's own gap and band edges above, and the energy by which the perfect crystal traps a carrier, which therefore compares only roughly with the energies here.", "At a charge of −1, it has 1 P at 1.59 Å and 1 Nb at 1.90 Å, where O had 1 P at 1.57 Å and 1 Nb at 2.02 Å. At a charge of 0, with one unpaired electron and 61% of the atoms' spin on one N, it has 1 P at 1.62 Å and 1 Nb at 2.07 Å, where O had 1 P at 1.57 Å and 1 Nb at 2.02 Å. At a charge of +1, it has 1 O at 1.47 Å, 1 P at 1.66 Å and 1 Nb at 2.03 Å, where O had 1 P at 1.57 Å and 1 Nb at 2.02 Å, and lies 0.6 Å off the site, and one O atom has moved 1.2 Å towards the defect's site. At a charge of +2, with one unpaired electron and 87% of the atoms' spin on one N and one O, it has 1 O at 1.34 Å, 1 P at 1.72 Å and 1 Nb at 2.15 Å, where O had 1 P at 1.57 Å and 1 Nb at 2.02 Å, and lies 0.6 Å off the site, and one O atom has moved 1.2 Å towards the defect's site.", "At a charge of 0 the defect can capture an electron from the conduction-band bottom, which frees 2.87 eV. The atoms then move, by 3.1 amu^½ Å in mass-weighted distance, and give 1.41 eV to phonons, so the emission peaks at 1.46 eV. Of that relaxation, 0.45 eV is the correction for the cell's size, mostly for the ions' polarisation beyond it. The motion and its forces are only those within the cell. By the forces that set off that motion, the phonons' mean energy is 74 meV. That makes the band 0.76 eV wide at half its height in the cold, and 0.81 eV at 300 K. The classical barrier to capture and the Huang–Rhys factor are too sensitive to the small forces that were left on the initial structure to be given. Any error in HSE06's gap passes into these energies. Stiff modes rule the phonons' mean energy, so a Huang–Rhys factor made from it would be a lower bound. The electron is taken from its band's edge, though by this method it first traps itself in this crystal, by 0.99 eV, which would lower the zero-phonon line by as much. In our tests in GaN, this method's emission peaks were 0.15 to 0.9 eV too low.", "N₂ and O₂ are taken as no richer than at 1000 K and 1 bar, and all else is at 0 K. With the Fermi level near enough to the valence-band top, or less than 0.19 eV below the conduction-band bottom, its energy is below zero, so it would form until it had pushed the Fermi level back.", "The charge +1 came out stable by no more than this method's error, so it may not be stable at all. Only the nearest neighbours are listed, so longer bonds may be left out. In such a compound of Nb, HSE06's gap may be too wide as well as too narrow, and the levels' depths err with it. The edges' error also passes into the formation energies of charged states, and of those with a shallow or localised carrier.", "With two or more holes, this defect may have a lower structure than the search found, since the atoms around it can then bond or move in more ways than were tried. So the values that this is likeliest to change aren't given, and the others are for the structures that were found."]}, "run_times": {"this_property": ["Our DFT code, r²SCAN single point, 7 runs: from 17 s (27 atoms, 24 k-points) to 91 s (81 atoms, 1 k-point, spin-polarised, charged cell) on 4 vCPUs, summing to 5.8 min.", "Our DFT code, HSE06 single point with band energies (27 atoms, 16 k-points, bands at 1 k-point): 2.6 min on 16 vCPUs (AMD EPYC).", "Our DFT code, r²SCAN single point with band energies (27 atoms, 54 k-points, bands at 4 k-points): 11 s on 16 vCPUs (AMD EPYC).", "Our DFT code, r²SCAN DFPT Γ-point phonons, permittivity and Born charges with their ground state (27 atoms, 24 k-points, further k-points of its own for the field's response): 68 s on 16 vCPUs (AMD EPYC).", "pydefect, finite-size charge corrections, 22 runs: 2 to 4 s each on 4 vCPUs (AMD EPYC), summing to 54 s.", "Its runs, timed or not, include those on the perfect crystal, and any on an element, but not those behind its hull of competing phases."]}}